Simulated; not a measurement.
{"formula": "LaInS3", "space_group": "P2_1/m", "property": "relaxed structure and formation energy", "method": {"name": "r²SCAN", "program": "dft", "known_error": "On compounds other than oxides and halides in our tests, it missed measured formation enthalpies by 0.06 eV per atom and volumes by 1.6% on average. Its competing phases and elements may have used any of our builds. Put on one zero, their energies agreed within 0.13 meV per atom in nine of ten, but about one magnetic run in fifty ended in another state."}, "notes": ["A learned potential took the relaxation's first steps, and DFT finished it. No distortion of lower symmetry was looked for, except any that an order of spins or orbitals brings, so the crystal may be unstable against one.", "The hull is built from a list of measured and predicted phases of these elements, in the same method. Most of those were relaxed by a learned potential and then loosely by DFT, which in a few left the potential's cell as it was.", "A label such as S1 counts that element's sites, in the structure's order.", "The gap in r²SCAN is typically 20 to 30% too narrow, by our tests."], "values": {"formation_energy_eV_per_atom": -1.609, "energy_above_hull_meV_per_atom": 45, "cohesive_energy_eV_per_atom": 4.65, "band_gap_eV": 1.53, "gap_is_direct": false, "least_direct_gap_eV": 1.87, "density_g_per_cm3": 4.85, "volume_Å3_per_atom": 23.98, "magnetic_order": "none", "dimensions_of_bonding": 3, "is_polar": false, "nearest_neighbours_Å": {"In–S": 2.51, "La–S": 2.86}, "neighbours": {"La": "8 S at 2.86 to 3.17 Å", "In": "6 S at 2.51 to 2.71 Å [InS₆ octahedron, angles 84 to 101°]", "S1": "2 In at 2.70 Å (95° apart) and 3 La (2 at 2.98 and 1 at 3.04 Å)", "S2": "3 In (1 at 2.58 and 2 at 2.71 Å) and 2 La at 3.17 Å", "S3": "1 In at 2.51 Å and 3 La (2 at 2.86 and 1 at 3.07 Å)"}, "shortest_distances_of_other_pairs_Å": {"La–In": 3.64, "In–In": 3.79}, "lowest_mixture_of_other_formulas": [{"formula": "La3In5S12", "space_group": "Ia-3d", "share_of_atoms": 0.667, "formation_energy_eV_per_atom": -1.434, "structure_is_from": "Alexandria"}, {"formula": "La3InS6", "space_group": "P2_12_12", "share_of_atoms": 0.333, "formation_energy_eV_per_atom": -2.094, "structure_is_from": "the Materials Project"}], "energy_above_that_mixture_meV_per_atom": 45}, "measured": ["Measured on InLaS3 (orthorhombic, Pbam): density 4.65 g/cm³ (directly measured density).", "Measured on InLaS3 (orthorhombic, Pbam): density 4.58 g/cm³ (X-ray density)."], "structure": {"cell": {"a": 7.648, "b": 4.003, "c": 7.898, "beta": 97.38}, "sites": [["La", "2e", 0.1285, 0.25, 0.2785], ["In", "2e", 0.6527, 0.25, 0.1601], ["S", "2e", 0.1227, 0.25, 0.8929], ["S", "2e", 0.5843, 0.25, 0.8311], ["S", "2e", 0.7988, 0.25, 0.4629]], "relaxed_in": "r²SCAN", "before_relaxation": {"source": "a calculated one from the Alexandria database", "space_group": "P2_1/m", "cell": {"a": 7.681, "b": 4.024, "c": 7.893, "beta": 97.08}, "sites": [["La", "2e", 0.1252, 0.25, 0.278], ["In", "2e", 0.6518, 0.25, 0.1611], ["S", "2e", 0.1211, 0.25, 0.8936], ["S", "2e", 0.5867, 0.25, 0.8302], ["S", "2e", 0.8014, 0.25, 0.4647]]}}, "notes_on_the_results": {"notes": ["Through its 8 S, La shares faces with 2 La and 1 In, edges with 4 La and 3 In, and corners with 6 In. Through its 6 S, In shares a face with 1 La, edges with 3 La and 4 In, and corners with 6 La.", "The formation energy is relative to double hcp La, tetragonal In and orthorhombic S₈.", "Another structure of this formula, one from OQMD in space group Pnma, lies 25 meV per atom below the crystal. That structure has a formation energy of −1.634 eV per atom and 22.2 Å³ per atom, and is listed with 20 atoms in its primitive cell. On its own mesh of k-points, that structure's gap is 1.4 eV in r²SCAN.", "No moments survive from a start with parallel spins.", "The band gap is indirect, from Γ to the zone-boundary point k = (0.5, 0, −0.5). The least direct gap lies at a point near k = (0.43, 0.03, 0.37). Here k is in the reciprocal axes of the conventional cell."]}, "run_times": {"relaxation_and_ground_state": ["The learned potential PET-MAD, first guess at the structure, which DFT may not use (10 atoms): 12 s on 4 vCPUs (AMD EPYC).", "r²SCAN single point, 2 runs (10 atoms): 13 s (36 k-points, spin-polarised) and 21 s (168 k-points) on 4 vCPUs (AMD EPYC).", "r²SCAN relaxation (10 atoms, 36 k-points, 7 steps): 17 s on 4 vCPUs (AMD EPYC).", "r²SCAN single point with band energies (10 atoms, 40 k-points, bands at 103 k-points): 7 s on 16 vCPUs (AMD EPYC).", "r²SCAN single point with band energies, 2 runs (10 atoms, 40 k-points): 12 s (bands at 24 k-points) and 13 s (bands at 34 k-points) on 4 vCPUs (AMD EPYC).", "Together these used 7.7 vCPU-minutes."]}}